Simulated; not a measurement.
{"formula": "LaPd6Sb3", "space_group": "P1", "property": "relaxed structure and formation energy", "method": {"name": "r²SCAN", "program": "dft", "known_error": "On compounds other than oxides and halides in our tests, it missed measured formation enthalpies by 0.06 eV per atom and volumes by 1.6% on average. Its competing phases and elements may have used any of our builds. Put on one zero, their energies agreed within 0.13 meV per atom in nine of ten, but about one magnetic run in fifty ended in another state."}, "notes": ["The values with spin–orbit coupling rest on a further run, with no atom moved. All the others leave it out.", "The hull is built from a list of measured and predicted phases of these elements, in the same method. Most of those were relaxed by a learned potential and then loosely by DFT, which in a few left the potential's cell as it was.", "In our tests the cohesive energies of 22 transition metals missed by 0.4 eV per atom on average, and a compound carries its elements' errors in proportion.", "The states at the Fermi level are averaged over about 0.1 eV.", "A label such as Pd1 counts that element's sites, in the structure's order.", "The formation energy is relative to double hcp La, fcc Pd (ferromagnetic in r²SCAN, unlike the real metal; the moments lower that metal by about 10 meV per Pd atom) and rhombohedral Sb.", "Our list of phases has no other structure of this formula, so none was compared."], "structure": {"cell": {"a": 5.619, "b": 5.756, "c": 7.367, "alpha": 68.57, "beta": 80.83, "gamma": 63.03}, "sites": [["La", "1a", 0, 0, 0], ["Pd", "1a", 0.0387, 0.9214, 0.6003], ["Pd", "1a", 0.1122, 0.3983, 0.6017], ["Pd", "1a", 0.4464, 0.4404, 0.2147], ["Pd", "1a", 0.5139, 0.9096, 0.1915], ["Pd", "1a", 0.5887, 0.4852, 0.5627], ["Pd", "1a", 0.7614, 0.6346, 0.895], ["Sb", "1a", 0.3411, 0.4003, 0.8927], ["Sb", "1a", 0.5423, 0.9762, 0.543], ["Sb", "1a", 0.9469, 0.3854, 0.2783]], "relaxed_in": "r²SCAN", "before_relaxation": {"source": "a calculated one from the Alexandria database", "space_group": "P1", "cell": {"a": 5.636, "b": 5.782, "c": 7.437, "alpha": 68.55, "beta": 80.56, "gamma": 63.1}, "sites": [["La", "1a", 0, 0, 0], ["Pd", "1a", 0.0419, 0.9182, 0.603], ["Pd", "1a", 0.1131, 0.3954, 0.6047], ["Pd", "1a", 0.4447, 0.4414, 0.2156], ["Pd", "1a", 0.5127, 0.9113, 0.1909], ["Pd", "1a", 0.5926, 0.4787, 0.5616], ["Pd", "1a", 0.7585, 0.6334, 0.8957], ["Sb", "1a", 0.3432, 0.402, 0.8925], ["Sb", "1a", 0.5445, 0.9732, 0.5428], ["Sb", "1a", 0.9535, 0.3803, 0.2781]]}}, "values": {"formation_energy_eV_per_atom": -0.584, "energy_above_hull_meV_per_atom": 121, "cohesive_energy_eV_per_atom": 4.2, "band_gap_eV": 0.0, "states_at_fermi_level_per_eV_per_atom": 0.45, "unenhanced_sommerfeld_coefficient_mJ_per_K2_per_mol_of_atoms": 1.06, "density_g_per_cm3": 9.6, "volume_Å3_per_atom": 19.77, "magnetic_order": "none", "formation_energy_with_spin_orbit_eV_per_atom": -0.578, "band_gap_with_spin_orbit_eV": 0.0, "states_at_fermi_level_with_spin_orbit_per_eV_per_atom": 0.45, "dimensions_of_bonding": 3, "is_polar": true, "nearest_neighbours_Å": {"Pd–Sb": 2.6, "La–Pd": 3.04}, "neighbours": {"La": "9 Pd at 3.04 to 3.67 Å and 5 Sb at 3.39 to 3.50 Å [1 more Sb at 4.16 Å]", "Pd1": "4 Sb (2 at 2.75, 1 at 2.89 and 1 at 2.94 Å), 5 Pd at 2.84 to 3.02 Å and 1 La at 3.10 Å", "Pd2": "4 Sb (3 at 2.65 to 2.73 and 1 at 3.35 Å), 6 Pd at 2.80 to 3.15 Å and 1 La at 3.17 Å", "Pd3": "4 Sb at 2.65 to 2.91 Å, 5 Pd at 2.83 to 3.15 Å and 2 La at 3.06 and 3.58 Å", "Pd4": "4 Sb (3 at 2.72 to 2.80 and 1 at 3.28 Å), 4 Pd at 2.83 to 2.97 Å and 2 La at 3.04 and 3.16 Å", "Pd5": "4 Sb (3 at 2.60 to 2.69 and 1 at 3.11 Å) and 7 Pd at 2.80 to 3.28 Å", "Pd6": "4 Sb at 2.68 to 3.21 Å, 5 Pd at 2.91 to 3.28 Å and 2 La at 3.09 and 3.30 Å", "Sb1": "7 Pd at 2.60 to 3.21 Å, 1 Sb at 3.31 Å and 3 La (1 at 3.39, 1 at 3.42 and 1 at 3.43 Å)", "Sb2": "9 Pd at 2.65 to 3.35 Å", "Sb3": "8 Pd (7 at 2.69 to 2.91 and 1 at 3.28 Å), 2 Sb at 3.31 and 3.48 Å and 2 La at 3.43 and 3.50 Å"}, "lowest_mixture_of_other_formulas": [{"formula": "LaPd3Sb2", "space_group": "C2/m", "share_of_atoms": 0.529, "formation_energy_eV_per_atom": -0.881, "structure_is_from": "Alexandria"}, {"formula": "Pd8Sb3", "space_group": "R-3c", "share_of_atoms": 0.388, "formation_energy_eV_per_atom": -0.45, "structure_is_from": "the Materials Project"}, {"formula": "La2Pd9Sb3", "space_group": "Cmcm", "share_of_atoms": 0.082, "formation_energy_eV_per_atom": -0.771, "structure_is_by_analogy": true}], "energy_above_that_mixture_meV_per_atom": 121}, "notes_on_the_results": {"notes": ["DFT reaches this structure both by itself and after a learned potential has taken the relaxation's first steps. No distortion of lower symmetry was looked for, except any that an order of spins or orbitals brings, so the crystal may be unstable against one.", "No lower state came from starting with parallel spins."]}, "run_times": {"relaxation_and_ground_state": ["The learned potential PET-MAD, first guess at the structure, which DFT may not use (10 atoms): 16 s on 4 vCPUs (AMD EPYC).", "r²SCAN single point, 2 runs (10 atoms, 48 k-points, spin-polarised): 52 to 57 s each on 4 vCPUs (Intel Xeon).", "r²SCAN single point, 4 runs (10 atoms): from 14 s (168 k-points, spin-polarised, light settings) to 26 s (486 k-points) on 16 vCPUs, summing to 71 s.", "r²SCAN relaxation, 2 runs (10 atoms): 15 s (100 k-points, 5 steps) and 67 s (245 k-points, 10 steps) on 16 vCPUs (AMD EPYC).", "r²SCAN single point with band energies (10 atoms, 245 k-points, bands at 580 k-points): 31 s on 16 vCPUs (AMD EPYC).", "r²SCAN single point with density of states (10 atoms, 100 k-points, 800-point k-mesh for the density of states): 38 s on 16 vCPUs (Intel Xeon).", "r²SCAN+SOC single point with density of states (10 atoms, 100 k-points, 800-point k-mesh for the density of states): 1.7 min on 16 vCPUs (AMD EPYC).", "Together these used 94 vCPU-minutes."]}}